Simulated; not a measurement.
{"formula": "LaPtGa", "space_group": "P6_3/mmc", "property": "optical response and colour of a metal", "method": {"name": "r²SCAN", "program": "dft", "known_error": "In our tests on 21 metals, its reflectance near 633 nm missed the measured one by 4 percentage points in the median, but by 19 to 28 in copper, TiN and AuAl₂, and in an earlier test by 38 in VN."}, "notes": ["The spectrum is that of independent particles, without local fields or spin–orbit coupling. The free electrons' damping isn't calculated, but taken as 0.1 eV. The transitions between bands are smeared by 0.1 eV, and their lifetimes, which would smooth peaks and dips, are left out.", "A reflectance is a flat surface's at normal incidence, and the colour is that of its mirror reflection in daylight. They and ε are means over polarisations. The film is free-standing and has that mean ε, and the sunlight is AM1.5G. The sphere is far smaller than the wavelength, and a value for a range is a mean over photon energy. The dip is the lowest clear local minimum from 390 to 750 nm, and its place is only rough.", "r²SCAN misplaces the f levels of La, so the transitions from or to them are unreliable.", "The lowest plasmon is taken as the first energy at which ε₁ rises through zero with an ε₂ under 2, or under 5 if that zero is sharp. The strongest peak of energy loss can lie far higher."], "caution": "The crystal's structure or ground state is in some doubt; see the notes after the results.", "structure": {"cell": {"a": 4.452, "c": 7.955}, "sites": [["La", "2a", 0, 0, 0], ["Pt", "2c", "1/3", "2/3", 0.25], ["Ga", "2d", "1/3", "2/3", 0.75]], "relaxed_in": "r²SCAN", "starting_structure": "a calculated one from the Alexandria database"}, "values": {"unscreened_plasma_energy_of_free_electrons_eV": 4.34, "least_unscreened_plasma_energy_over_polarisations_eV": 4.15, "polarisation_of_plasmon_and_onset": "along c", "lowest_plasmon_eV": 4.68, "interband_onset_eV": null, "width_of_clear_window_above_plasmon_eV": 0.0, "reflectance_percent": {"450 nm": 33, "550 nm": 43, "633 nm": 60, "650 nm": 62}, "permittivity_at_633_nm": {"ε1": -6.7, "ε2": 8.5}, "dip_in_reflectance": {"wavelength_nm": 480, "reflectance_percent": 33}, "interband_ε2": {"0.5 eV": 74, "0.75 eV": 44, "1 eV": 34, "1.25 eV": 23, "1.5 eV": 16, "2 eV": 7.8, "3 eV": 8.6, "5 eV": 7.3}, "plasmonic_quality_−ε1/ε2_at_633_nm": 0.78, "colour_CIELAB": {"L*": 73, "a*": 12, "b*": 14, "C*": 18}, "sunlight_absorbed_by_an_opaque_piece_percent": 40, "daylight_through_a_10_nm_film_percent": 50, "width_of_hyperbolic_range_eV": 0.0, "absorption_of_a_small_sphere_in_water_um2_per_um3": {"400 to 700 nm": 25, "700 to 1350 nm": 6.0}, "mean_interband_ε2_from_800_to_2500_nm": 35}, "ground_state": {"method": "r²SCAN", "program": "dft", "energy_above_hull_meV_per_atom": 27, "magnetic_order": "none"}, "notes_on_the_results": {"notes": ["The free electrons' plasma energy is 4.34 eV (4.1 across c and 4.7 along c). The plasmon is given for light polarised along c, where the crystal conducts best. That polarisation's ε₁ first rises through zero at 2.25 eV, but with an ε₂ of 5.9 that is too damped to count as a plasmon. The lowest zero that is sharp, or has little loss, is the plasmon at 4.68 eV. By axis, the lowest plasmons are: none under 8 eV (a zero at 2.44 eV is too damped) across c and 4.68 eV (a zero at 2.25 eV is too damped) along c.", "Up to 8 eV, the mean ε₂ of the transitions between bands has a local peak of 12 at 3.4 eV. For light polarised along c, the ε₂ of the transitions between bands is already over 1 at 0.3 eV, the lowest energy that is looked at, so no onset is given. It is over 1 at the plasmon, so no clear window, in which it would stay under 1, opens there.", "At 633 nm, by axis, ε is −8.3 + 9.2i across c and −3.4 + 7.2i along c. Depending on the polarisation, it reflects 65% across c and 50% along c, a contrast of 15 points.", "Between 0.5 and 5 eV, a small sphere of it in water absorbs with its most prominent peak at 4.49 eV, where its cross-section for each volume is 66 μm² per μm³ and ε is −1.9 + 4.6i for the polarisation that absorbs most. The sphere's plasmon needs ε₁ near −3.5 and a small ε₂.", "From 6.10 eV to 7.86 eV, ε₁ is negative for one polarisation and positive for another, and that is the widest of several such stretches. But to count as hyperbolic it has to be larger in size than ε₂ in both, and no such range is 0.05 eV wide. Within that stretch it comes nearest at 6.69 eV, where ε is −2.6 + 5.8i across c and 1.9 + 4.1i along c.", "The remaining notes are on the crystal's structure and ground state.", "The crystal lies 27 meV per atom above another structure of this formula, one from the Materials Project in space group Pnma."]}, "run_times": {"this_property": ["r²SCAN single point with independent-particle optics (6 atoms, 600 k-points, 117 bands, k·p interpolation between the k-points): 1.9 min on 4 vCPUs (Intel Xeon)."]}}